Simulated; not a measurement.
{"formula": "RhPt2Ge4", "space_group": "R-3m", "property": "orbital make-up of the electronic states", "method": {"name": "r²SCAN, with Löwdin's projections of the states", "program": "our DFT code", "known_error": "In our tests on 61 crystals, our DFT code and VASP agreed within 0.05 eV on a centre and 1 point on a share nine times in ten, but another choice of orbitals often changes a share by 10 to 60% of itself, and typically moves a centre by 0.1 eV, or by 0.3 for an early metal's d and 0.7 for a metal's p."}, "notes": ["Our DFT code projects the states on free atoms' orbitals, made orthogonal by Löwdin's method, and our own script averages over energy, so counts and shares are approximate.", "A shell's centre is the mean energy of the middle 80% of its filled states, over all its element's atoms, and its marks are the means around their 10% and 90% points. Its count includes its share of the bonds, so a formally empty shell has one too.", "Energies are from the Fermi level, and states are counted down to −12 eV, or −17 for Ge 4s and Ge 4p. A shell may have gaps between its marks, so its centre is a mean and needn't be a level. Weight in a distant band can pull a mark far out, and the centre too.", "Densities of states are of both spins, and are converged to about 5%, except beside narrow peaks and in dips. Those at the Fermi level are averaged over about 0.1 eV, so beside a steep edge they take in its tail.", "The rest of the states lies in shells that aren't named, such as most elements' outer s, or in no orbital, as between the atoms. Most metals' empty p shells aren't projected on, so their neighbours' counts and shares take in part of that weight.", "These states are calculated without spin–orbit coupling, which would split Pt 5d."], "structure": {"cell": {"a": 3.923, "c": 27.087}, "sites": [["Rh", "3a", 0, 0, 0], ["Pt", "6c", 0, 0, 0.0995], ["Ge", "6c", 0, 0, 0.1971], ["Ge", "6c", 0, 0, 0.3772]], "relaxed_in": "r²SCAN", "starting_structure": "a calculated one from the Alexandria database"}, "values": {"filled_shells": {"Rh 4d": {"electrons_per_atom": 8.4, "centre_eV": -2.85, "lower_mark_eV": -5.5, "upper_mark_eV": -1.2}, "Pt 5d": {"electrons_per_atom": 8.9, "centre_eV": -4.3, "lower_mark_eV": -6.5, "upper_mark_eV": -2.1}, "Ge 4s": {"electrons_per_atom": 1.5, "centre_eV": -8.93, "lower_mark_eV": -11.6, "upper_mark_eV": -2.5}, "Ge 4p": {"electrons_per_atom": 2.5, "centre_eV": -4.18, "lower_mark_eV": -8.3, "upper_mark_eV": -1.0}}, "states_at_the_fermi_level_per_eV_per_atom": 0.34, "mean_states_per_eV_per_atom_in_ranges_from_the_fermi_level": {"−1.5 to 0 eV": 0.42, "−0.3 to 0 eV": 0.33, "0 to 0.3 eV": 0.34, "0 to 1.5 eV": 0.37}, "shares_at_the_fermi_level_percent": {"Ge 4p": 44, "Pt 5d": 20, "Rh 4d": 19, "Ge 4s": 12, "the rest": 5}, "states_at_the_fermi_level_per_eV_per_atom_of_its_element": {"Rh 4d": 0.45, "Pt 5d": 0.23, "Ge 4s": 0.069, "Ge 4p": 0.26}}, "ground_state": {"method": "r²SCAN", "program": "our DFT code", "energy_above_hull_meV_per_atom": 104, "magnetic_order": "none"}, "notes_on_the_results": {"notes": ["Within 1.5 eV of the Fermi level the density of states, per eV and atom and averaged over about 0.1 eV, is highest (0.63) at −1.40 eV. Within 1.5 eV of the Fermi level it is lowest (0.32) at +0.60 eV."]}, "run_times": {"this_property": ["Our DFT code, r²SCAN single point with density of states (7 atoms, 11×11×11 k-mesh, 19×19×19 k-mesh for the density of states): 47 s on 16 vCPUs (Intel Xeon)."]}}